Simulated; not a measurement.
{"title": "Sc dissolved in Nb", "series": ["Guests in Nb, on the host's site", "Sc in elemental metals, on the host's site"], "method": "Plane-wave PAW DFT in our DFT code, in a neutral periodic cell of the ideal crystal, of fixed size, at 0 K, with no zero-point energy or spin–orbit coupling. The learned potential PET-OMat-S 1.0 proposed starting structures, and gives none of the values. r²SCAN relaxed them with quicker settings: a 2×2×2 k-mesh, a smearing of 0.2 eV, coarser grids, larger cores for a host's late metals, and plane waves that fade out around 390 eV. r²SCAN's energies are single points at those structures, on a 5×5×5 mesh (interpolated from a coarser one) with that cutoff at 390 eV and a search for lower electronic and magnetic states, and are extrapolated from a smearing of 0.1 eV to none. PBEsol, RPBE and optB86b-vdW gave single points on the coarse mesh, with spin only where r²SCAN has moments and with those structures stretched to each one's own lattice, and take r²SCAN's correction for the mesh.", "definitions": "A solution energy is that of putting one guest atom in the crystal, and is positive where that costs energy. The guest comes from hexagonal close-packed Sc. A removed host atom joins the host. A relaxation volume is by how much the defect would swell a free crystal, from the cell's pressure. The strain energy is roughly what that swelling would take off the solution energy, and hasn't been taken off. A route's highest saddle includes the making of any vacancy, and so is its activation energy in equilibrium, along its easiest direction. Routes and sites that aren't listed aren't compared, and may be lower.", "known_errors": "These solution energies haven't been checked against measurements. In metals, solutes' activation energies by vacancies were on average 6% off the measured ones, and their differences 74%. That misses our mark for the differences. In tests, a final mesh 1.6 times as dense moved 9 solution energies by 0.03 eV on average (0.9% of their size, and 0.06 eV at most). Cells of twice the size moved 15 solution energies by 0.05 eV on average (1.4% of their size, and 0.19 eV at most). VASP in our DFT code's place moved 9 solution energies by 0.01 eV on average (0.3% of their size, and 0.03 eV at most).", "host": {"name": "Nb", "structure": "body-centred cubic", "space_group": "Im-3m (229)", "r²SCAN lattice constants, Å": [3.304, 3.304, 3.304], "r²SCAN bulk modulus, GPa": 175, "supercell": "108 sites, at least 14.02 Å from their images"}, "sites": {"on the Nb site": {"solution energy, eV": {"r²SCAN": 0.6, "PBEsol": 0.61, "RPBE": 0.61, "optB86b-vdW": 0.56}, "agreement": "r²SCAN, PBEsol, RPBE and optB86b-vdW put it from 0.56 to 0.61 eV, a spread of 8% of r²SCAN's value.", "in r²SCAN": {"guest's nearest atoms' distances, Å": {"Nb": [2.94, 2.94, 2.94, 2.94, 2.94, 2.94, 2.94, 2.94, 3.29, 3.29, 3.29, 3.29, 3.3, 3.3]}, "guest's Bader charge, e": 1.3, "guest's Bader volume, Å³": 11.2, "guest's moment, μB": 0.0, "relaxation volume, Å³": 4.0, "those distances in the perfect crystal, Å": {"Nb": [2.86, 2.86, 2.86, 2.86, 2.86, 2.86, 2.86, 2.86, 3.3, 3.3, 3.3, 3.3, 3.3, 3.3]}, "guest's distance from the site, Å": 0.0, "largest move of a host atom, Å": 0.08, "strain energy of the fixed cell, eV": 0.0, "atoms around the guest (x y z from it, Å)": "Nb 1.70 1.70 1.70; Nb -1.69 1.70 1.70; Nb 1.70 1.69 -1.70; Nb -1.70 1.70 -1.70; Nb 1.69 -1.70 -1.70; Nb -1.70 -1.70 -1.70; Nb -1.70 -1.70 1.70; Nb 1.70 -1.70 1.70; Nb 0.00 -3.29 0.00; Nb 3.29 0.00 0.00; Nb -3.29 0.00 0.00; Nb 0.00 3.29 0.00; Nb 0.00 0.00 3.30; Nb 0.00 0.00 -3.30"}}}, "compared": {"each route's highest saddle over the guest on its lowest site, eV": {"by vacancies": {"r²SCAN": 2.96, "PBEsol": 3.03, "RPBE": 2.77, "optB86b-vdW": 2.98}}}, "run_times": ["r²SCAN relaxation of the perfect supercell, in our DFT code (108 atoms): 98 s on 16 vCPUs (AMD EPYC).", "r²SCAN single points at the full cutoff, on the fine mesh with a search for lower electronic states, and on the coarse mesh, in our DFT code (108 atoms): 810 s on 16 vCPUs (AMD EPYC).", "single points in PBEsol, RPBE, optB86b-vdW, in our DFT code (108 atoms): 197 s on 8 vCPUs (AMD EPYC).", "relaxations of a reference crystal or molecule in each functional, in our DFT code, 4 runs (1 to 2 atoms): 5 to 11 s each on 8 vCPUs (AMD EPYC).", "a search for single sites' forms with the learned potential PET-OMat-S 1.0, which only proposes structures (108 atoms): 28 s on 4 vCPUs (Intel Xeon).", "r²SCAN relaxations of one site, in our DFT code (108 atoms): 182 s on 8 vCPUs (AMD EPYC 9755).", "r²SCAN single points at the full cutoff, on the fine mesh with a search for lower electronic states, and on the coarse mesh, in our DFT code (108 atoms): 36 s on one H100.", "single points in PBEsol, RPBE, optB86b-vdW, in our DFT code (108 atoms): 11 s on one H100."]}